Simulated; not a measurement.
{"formula": "CeTcMnSi2", "space_group": "I-4m2", "property": "magnetic ground state among collinear orders", "method": {"name": "r²SCAN", "program": "dft", "known_error": "On compounds of Ce, Yb and the actinides in our tests, it told rightly whether a magnet has a net moment or is an antiferromagnet in 29 of 41, and gave moments to 30 of 43 that have no magnetic order. Its competing phases and elements may have used any of our builds. Put on one zero, their energies agreed within 0.13 meV per atom in nine of ten, but about one magnetic run in fifty ended in another state."}, "notes": ["The moments are spins alone, and a site's is that within a sphere whose radius is about 0.4 of its atom's shortest bond.", "Moments that are too large can reverse the polarisation's sign, as they do in iron.", "r²SCAN leaves the 4f electron of trivalent Ce at the Fermi level, which can make an insulator a metal. A partly filled 4f shell has several states in r²SCAN, and a calculation can end in one that is up to 0.1 eV per atom above the lowest.", "In our tests r²SCAN made most magnetic metals' net moments too large, a few by over half. A weak moment can be several times too large, and even a large one may not be real.", "The moment on Ce is the spin alone, without the orbital moment, which opposes the spin and is usually larger."], "caution": "Some of these results are doubtful; see the notes after them.", "values": {"magnetic_order": "ferromagnetic", "kind_of_order_is_decided_in_this_method": true, "net_moment_μB_per_formula_unit": 3.63, "magnetisation_T": 0.49, "site_moments_μB": {"Ce": 0.53, "Tc": 0.08, "Mn": 3.11, "Si": -0.07}, "spin_polarisation_at_fermi_level_percent": -4, "list_of_orders": [{"order": "parallel spins", "energy_meV_per_magnetic_atom": 0}, {"order": "Ce opposed to Mn (spins opposed in none of the Mn–Mn pairs at 4.05 Å, none at 5.73 Å, none at 5.98 Å and all of the Ce–Mn pairs at 3.32 Å) (0.7 μB on Ce)", "energy_meV_per_magnetic_atom": 26}, {"order": "spins opposed in none of the Mn–Mn pairs at 4.05 Å, none at 5.73 Å, all at 5.98 Å and half of the Ce–Mn pairs at 3.32 Å", "energy_meV_per_magnetic_atom": 32}, {"order": "spins opposed in all of the Mn–Mn pairs at 4.05 Å, none at 5.73 Å, half at 5.98 Å and half of the Ce–Mn pairs at 3.32 Å", "energy_meV_per_magnetic_atom": 80}]}, "structure": {"cell": {"a": 4.054, "c": 10.505}, "sites": [["Ce", "2a", 0, 0, 0], ["Tc", "2c", 0, 0.5, 0.25], ["Mn", "2d", 0, 0.5, 0.75], ["Si", "4e", 0, 0, 0.3793]], "relaxed_in": "r²SCAN", "starting_structure": "a calculated one from the Alexandria database"}, "ground_state": {"method": "r²SCAN", "program": "dft", "energy_above_hull_meV_per_atom": 0}, "notes_on_the_results": {"notes": ["By their coarse meshes of k-points, the list's energies can be several meV off.", "The polarisation is averaged over about 0.1 eV, and is negative since it favours the minority spin.", "This is the lowest state found from seven collinear starts. The list's distances and energies, per Ce or Mn atom, are from rougher runs with fewer k-points, on the structure relaxed from parallel spins. The list leaves out further states, from +55 up."]}}